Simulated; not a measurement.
{"formula": "Rb3AsSe4", "space_group": "Pnma", "property": "spin–orbit splittings at the band edges", "method": {"name": "r²SCAN with spin–orbit coupling", "program": "dft", "known_error": "In our tests on 11 semiconductors with no atom heavier than tellurium, r²SCAN's split-off energies were typically 5% under the measured ones (in Carrier and Wei, arXiv:cond-mat/0403409), while its gaps are usually too narrow, and its spin splittings have had only one test against measurement (Sakano et al., arXiv:1205.3005)."}, "notes": ["The bands, and so the gap, were made self-consistent with spin–orbit coupling, with no atom moved.", "The crystal has an inversion, which with time reversal keeps every level twofold, so no band's spins are split.", "The remaining notes are on the crystal's structure and ground state.", "The gap in r²SCAN+rVV10 is typically 20 to 30% too narrow, by our tests."], "structure": {"cell": {"a": 9.631, "b": 11.319, "c": 9.927}, "sites": [["Rb", "4c", 0.1479, 0.25, 0.0902], ["Rb", "8d", 0.0505, 0.5423, 0.305], ["As", "4c", 0.2265, 0.25, 0.5254], ["Se", "4c", 0.0098, 0.25, 0.4185], ["Se", "4c", 0.1948, 0.25, 0.7568], ["Se", "8d", 0.1537, 0.5793, 0.9664]], "relaxed_in": "r²SCAN+rVV10", "starting_structure": "a calculated one from the Materials Project"}, "values": {"r²SCAN_gap_without_the_coupling_eV": 1.68, "r²SCAN_gap_with_the_coupling_eV": 1.67, "valence_top_at": "Γ", "conduction_bottom_at": "Γ", "valence_spin_splitting_meV": 0, "valence_spin_splitting_coefficient_α_eV_Å": 0, "conduction_spin_splitting_meV": 0, "conduction_spin_splitting_coefficient_α_eV_Å": 0}, "ground_state": {"method": "r²SCAN+rVV10", "program": "dft", "energy_above_hull_meV_per_atom": 0, "magnetic_order": "none"}, "notes_on_the_results": {"notes": ["Without the coupling, neither edge is a threefold level that lies clear of the other bands, so no split-off energy is given."]}, "run_times": {"this_property": ["r²SCAN single point (32 atoms, 8 k-points): 25 s on 4 vCPUs (Intel Xeon).", "r²SCAN single point (32 atoms, 36 k-points): 23 s on 16 vCPUs (AMD EPYC).", "r²SCAN single point with band energies (32 atoms, 8 k-points, bands at 46 k-points): 32 s on 16 vCPUs (AMD EPYC).", "r²SCAN single point with band energies (32 atoms, 8 k-points, bands at 4 k-points): 35 s on 4 vCPUs (Intel Xeon).", "r²SCAN+SOC single point with band energies (32 atoms, 8 k-points, with a search for the band edges over many further k-points): 60 s on 16 vCPUs (AMD EPYC).", "Together these used 35 vCPU-minutes."]}}